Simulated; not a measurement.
{"formula": "In3Sn2GeTe6", "space_group": "C2/m", "property": "Bader charges", "method": {"name": "r²SCAN+rVV10, with Bader's analysis of the density", "program": "our DFT code", "known_error": "In our tests on over 100 crystals, our DFT code's and VASP's mean charges of an element differed by 0.01 e in the median, and by about 0.3 e at most, in perchlorates, where our DFT code's match a calculation with all the electrons."}, "notes": ["Sites are numbered by element in the order of the structure's list, and are given only where an element's atoms differ by 0.05 e or more.", "A Bader charge is not an oxidation state: in a salt it's usually smaller, and in an alloy it also counts how the atoms share the space.", "Our own script averages the atoms' charges, and gives any maximum of the density on a bond between two like atoms of a non-metal or metalloid to those atoms.", "Electrons between the atoms, as in an electride, count as an atom's unless the density has a maximum there.", "The values leave out spin–orbit coupling."], "structure": {"cell": {"a": 19.123, "b": 4.366, "c": 8.789, "beta": 103.54}, "sites": [["In", "2a", 0, 0, 0], ["In", "4i", 0.3323, 0, 0.6665], ["Sn", "4i", 0.3354, 0, 0.1698], ["Ge", "2c", 0, 0, 0.5], ["Te", "4i", 0.1631, 0, 0.5784], ["Te", "4i", 0.1669, 0, 0.0856], ["Te", "4i", 0.498, 0, 0.7389]], "relaxed_in": "r²SCAN+rVV10", "starting_structure": "a calculated one from the Alexandria database"}, "values": {"mean_charges_e": {"In": 0.67, "Sn": 0.67, "Ge": 0.43, "Te": -0.63}, "charges_of_unlike_sites_e": {"Te1": -0.63, "Te2": -0.66, "Te3": -0.61}, "mean_basin_volumes_Å3": {"In": 23.2, "Sn": 24.8, "Ge": 21.3, "Te": 36.0}}, "ground_state": {"method": "r²SCAN+rVV10", "program": "our DFT code", "energy_above_hull_meV_per_atom": 70, "magnetic_order": "none"}, "run_times": {"this_property": ["Our DFT code, r²SCAN+rVV10 single point with Bader charges (12 atoms, 288 k-points): 22 s on 16 vCPUs (AMD EPYC)."]}}